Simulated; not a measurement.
{"formula": "Ca3Mn2CmO8", "space_group": "P4mm", "property": "relaxed structure and formation energy", "method": {"name": "r²SCAN+U (U = 1.7 eV on Mn)", "program": "dft", "known_error": "On oxides and halides with a U in our tests, it missed measured formation enthalpies by 0.03 eV per atom and volumes by 1% on average."}, "notes": ["DFT took every step of the relaxation. No distortion of lower symmetry was looked for, except any that an order of spins or orbitals brings, so the crystal may be unstable against one.", "The values with spin–orbit coupling rest on a further run, with no atom moved and the spins started along c. All the others leave it out. With Pa to Cm we haven't tested the coupling's effect on the formation energy against measurement, and it can differ much between functionals and between programs.", "The hull is built from a list of measured and predicted phases of these elements, in the same method. Most of those were relaxed by a learned potential and then loosely by DFT, which in a few left the potential's cell as it was.", "The energies of the metals with a U, and of O₂, F₂ and Cl₂, each have a shift that is fitted to measured formation enthalpies.", "The density takes Cm's mass number as 247.", "The states at the Fermi level are averaged over about 0.1 eV.", "A label such as Ca1 counts that element's sites, in the structure's order.", "Our list of phases has no other structure of this formula, so none was compared.", "Nearly all the compounds of Cm from which the hull is built are copies of like elements' compounds, so a missing competing phase is likelier than usual.", "Curium has no stable isotope, so this crystal is radioactive.", "r²SCAN+U can choose the wrong magnetic order, or give one to a crystal that really has none."], "caution": "Some of these results are doubtful; see the notes after them.", "structure": {"cell": {"a": 3.795, "c": 11.766}, "sites": [["Ca", "1a", 0, 0, 0], ["Ca", "1a", 0, 0, 0.2754], ["Ca", "1b", 0.5, 0.5, 0.4851], ["Mn", "1a", 0, 0, 0.6297], ["Mn", "1b", 0.5, 0.5, 0.1367], ["Cm", "1b", 0.5, 0.5, 0.7783], ["O", "1a", 0, 0, 0.4692], ["O", "1a", 0, 0, 0.8027], ["O", "1b", 0.5, 0.5, 0.2985], ["O", "1b", 0.5, 0.5, 0.9666], ["O", "2c", 0.5, 0, 0.1336], ["O", "2c", 0.5, 0, 0.6389]], "relaxed_in": "r²SCAN+U (U = 1.7 eV on Mn)", "before_relaxation": {"source": "a guess, made by putting other elements into another crystal's structure, with its cell estimated from like compounds, by learned potentials and a fit to DFT's volumes", "space_group": "P4mm", "cell": {"a": 3.797, "c": 11.775}, "sites": [["Ca", "1a", 0, 0, 0], ["Ca", "1a", 0, 0, 0.276], ["Ca", "1b", 0.5, 0.5, 0.4848], ["Mn", "1a", 0, 0, 0.6293], ["Mn", "1b", 0.5, 0.5, 0.137], ["Cm", "1b", 0.5, 0.5, 0.7776], ["O", "1a", 0, 0, 0.4685], ["O", "1a", 0, 0, 0.8024], ["O", "1b", 0.5, 0.5, 0.3003], ["O", "1b", 0.5, 0.5, 0.9666], ["O", "2c", 0.5, 0, 0.1336], ["O", "2c", 0.5, 0, 0.6394]]}}, "values": {"formation_energy_eV_per_atom": -2.869, "energy_above_hull_meV_per_atom": 27, "band_gap_eV": 0.0, "states_at_fermi_level_per_eV_per_atom": 0.06, "unenhanced_sommerfeld_coefficient_mJ_per_K2_per_mol_of_atoms": 0.13, "density_g_per_cm3": 5.93, "volume_Å3_per_atom": 12.1, "magnetic_order": "ferrimagnetic", "kind_of_order_is_decided_in_this_method": false, "net_moment_μB_per_formula_unit": 0.0, "formation_energy_with_spin_orbit_eV_per_atom": -2.863, "band_gap_with_spin_orbit_eV": 0.0, "states_at_fermi_level_with_spin_orbit_per_eV_per_atom": 0.06, "dimensions_of_bonding": 3, "is_polar": true, "nearest_neighbours_Å": {"Mn–O": 1.89, "Ca–O": 2.2, "Cm–O": 2.22}, "neighbours": {"Ca1 and Ca2": "9 O at 2.28 to 2.71 Å", "Ca3": "9 O (1 at 2.20, 4 at 2.62 and 4 at 2.69 Å)", "Mn1 and Mn2": "6 O at 1.89 to 2.04 Å [MnO₆ octahedron, angles 87 to 93°]", "Cm": "9 O (1 at 2.22, 4 at 2.51 and 4 at 2.70 Å)", "O1 and O3": "1 Mn at 1.89 to 1.90 Å and 5 Ca (1 at 2.20 to 2.28 and 4 at 2.69 to 2.70 Å)", "O2": "1 Mn at 2.04 Å, 1 Ca at 2.32 Å and 4 Cm at 2.70 Å", "O4": "1 Mn at 2.00 Å, 1 Cm at 2.22 Å and 4 Ca at 2.71 Å", "O5": "2 Mn at 1.90 Å (178° apart) and 4 Ca (2 at 2.46 and 2 at 2.53 Å)", "O6": "2 Mn at 1.90 Å (173° apart), 2 Cm at 2.51 Å and 2 Ca at 2.62 Å"}, "shortest_distances_of_other_pairs_Å": {"Ca–Mn": 3.13, "Mn–Cm": 3.2, "Ca–Ca": 3.24, "Ca–Cm": 3.45, "Mn–Mn": 3.8, "Cm–Cm": 3.8}, "lowest_mixture_of_other_formulas": [{"formula": "CaMn3Cm2O9", "space_group": "Pnma", "share_of_atoms": 0.536, "formation_energy_eV_per_atom": -2.789, "structure_is_by_analogy": true}, {"formula": "Ca2MnO4", "space_group": "I4_1/acd", "share_of_atoms": 0.25, "formation_energy_eV_per_atom": -2.784, "structure_is_from": "the Materials Project"}, {"formula": "CaO", "space_group": "Fm-3m", "share_of_atoms": 0.214, "formation_energy_eV_per_atom": -3.293, "structure_is_from": "the Materials Project"}], "energy_above_that_mixture_meV_per_atom": 27}, "notes_on_the_results": {"notes": ["Through its 9 O, Ca1 shares faces with 5 Ca and 4 Mn, edges with 4 Cm, and corners with 8 Ca and 1 Mn. Through its 9 O, Ca2 shares faces with 5 Ca and 4 Mn, edges with 4 Ca, and corners with 8 Ca and 1 Mn. Through its 9 O, Ca3 shares faces with 4 Ca, 4 Mn and 1 Cm, edges with 4 Ca, and corners with 4 Ca, 1 Mn and 4 Cm. Through its 6 O, Mn1 shares faces with 4 Ca and 4 Cm, and corners with 2 Ca and 4 Mn (Mn–O–Mn 173°). Through its 6 O, Mn2 shares faces with 8 Ca, and corners with 1 Ca, 4 Mn (Mn–O–Mn 178°) and 1 Cm. Through its 9 O, Cm shares faces with 1 Ca, 4 Mn and 4 Cm, edges with 4 Ca, and corners with 4 Ca, 1 Mn and 4 Cm.", "The formation energy is relative to fcc Ca, Mn's fitted energy, antiferromagnetic distorted double hcp Cm and O₂'s fitted energy.", "The relaxed crystal is itself among the listed phases, one built by analogy with a form of Ca₃NdMn₂O₈.", "The magnetic order is undecided, since the lowest states are too close to rank with confidence.", "The Mn ions lie on a symmetry axis and, by a rough count from the net moment, may have their d level partly filled, and no run started from a Jahn–Teller distortion that alternates from ion to ion. So r²SCAN+U could have missed a gap that needs such a distortion, or an order of the orbitals or charges.", "Occupations of the d shells' natural orbitals, out of 1 for each spin, with U = 1.7 eV on Mn: Mn1, majority 0.99 × 3, 0.72, 0.57 and minority 0.26, 0.23, 0.11 × 2, 0.10; Mn2, majority 1.00, 0.99 × 2, 0.66, 0.53 and minority 0.27, 0.25, 0.12 × 2, 0.11.", "The electrons with a U may settle in several states, and this is the lowest that a search found in this cell.", "The crystal comes out as a metal with its U, which suits insulators: a U favours moments, and an order of charges or orbitals that would open a gap can be missed."]}, "run_times": {"relaxation_and_ground_state": ["r²SCAN+U single point, 8 runs (14 atoms, spin-polarised): from 17 s (32 k-points, light settings) to 83 s (144 k-points, light settings) on 4 vCPUs (Intel Xeon), summing to 7.5 min.", "r²SCAN+U single point, 12 runs (spin-polarised): from 10 s (28 atoms, 72 k-points, light settings) to 66 s (14 atoms, 486 k-points) on 16 vCPUs, summing to 7.1 min.", "r²SCAN+U search for the lowest filling of the orbitals, 2 runs (14 atoms, 16 k-points, spin-polarised, light settings): 15 to 46 s each on 4 vCPUs (Intel Xeon).", "r²SCAN+U relaxation, 5 runs (spin-polarised): from 62 s (14 atoms, 256 k-points, 6 steps) to 5.3 min (14 atoms, 648 k-points, 5 steps) on 16 vCPUs, summing to 14 min.", "r²SCAN+U single point with band energies, 2 runs (14 atoms, 648 k-points, spin-polarised): 71 s (bands at 126 k-points) and 80 s (bands at 13 k-points) on 16 vCPUs (Intel Xeon).", "r²SCAN+U single point with density of states (14 atoms, 128 k-points, 1,024-point k-mesh for the density of states, spin-polarised): 22 s on 16 vCPUs (AMD EPYC).", "r²SCAN+U+SOC single point with density of states (14 atoms, 128 k-points, 1,024-point k-mesh for the density of states): 79 s on 16 vCPUs (AMD EPYC).", "Together these used 7.4 vCPU-hours."]}}